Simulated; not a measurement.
{"fragment": "Si2H6", "formula": "Si2H6", "covered_by": "Br*, 12 in the cell, or 8.8 a nm²", "face": "C54-TiSi₂(111)", "about": "Part of a network of reactions for the thermal atomic layer deposition of TiSi2 on itself. The slab was cut from the crystal at rev-vdW-DF2's lattice (a = 4.805, b = 8.267, c = 8.541 Å), and is 6.9 Å thick, with its lowest 42% of atoms held and Si outermost. In rev-vdW-DF2 it had the lowest surface energy of 26 endings of 9 low-index faces that aren't polar, each in its smallest cell, at chemical potentials midway between those of the film's equilibria with its two neighbouring solids. In rev-vdW-DF2's tests of this slab with Cl, CO and an adatom, a finer k-mesh than the energies' moved an energy of adsorption by up to 0.01 eV (1.1%), a wider cell (where the site was the same) by 0.006 eV (0.5%), and more held layers by 0.04 eV (3.5%), where the percentages are of those energies' mean size. The film is taken to be this form of the crystal, though it may grow in another, or be amorphous.", "method": "Plane-wave PAW DFT in our DFT code. rev-vdW-DF2 made the structures and vibrations, from starts that learned potentials proposed, and r²SCAN+rVV10, optB88-vdW and RPBE are single points on those structures. optB88-vdW is close kin to rev-vdW-DF2, so their agreement shows little. RPBE has no dispersion, so it binds large fragments too weakly, to the slab and to each other. A star marks what is adsorbed. Energies are electronic, with no zero-point energy unless they say so. PET-MAD ran with D3 dispersion. The slab is Ti24Si48, with its lowest 30 atoms held, in a cell of 1.36 nm² by 27.5 Å, with a dipole correction. Its k-mesh is 2×2 shifted for structures and 3×3 for energies, which are extrapolated from a Gaussian smearing of 0.2 eV. Each energy had a search for lower electronic states. rev-vdW-DF2's also tested for a magnet, and the other methods have spin only where it found one. In a bond or a structure the slab's atoms are marked (s) and the layer's (l), and z is from the slab's highest atom under the layer alone. Atoms count as bonded within 1.22 times the sum of their covalent radii plus 0.1 Å, and hollows of different stacking aren't told apart. Wavenumbers are with the slab held still, so by the reduced mass the stretch of a bond to one of its atoms is too low, by up to about half where that atom is much the lighter. The layer is held still too, so the stretch of a heavy atom's bond to one of its light atoms can be several times too low. The layer's copies are spectators, and whatever the equation names is added to them. Every structure has that same count, which stay whole on the slab but are arranged anew, and its energy is taken against the layer alone, as its own search arranged it, which needn't be the lowest way. What is added can squeeze the spectators into the rest of a small cell, which can cost more than on a wide face at this coverage. Only a metal atom that is added, bare or in a complex, may bond to spectators, and not if one of its ligands is their like. Any other bond to one counts as another species, and so as another step. Whether such a layer would form, or last at a process's temperature, isn't tested here.", "the_layer_alone_in_rev-vdW-DF2": {"copies_by_their_bonds": {"Br to 1 Si and 1 Ti": 5, "Br to 1 Si": 4, "Br to 1 Si and 2 Ti": 2, "Br to 2 Si and 1 Ti": 1}, "it_rebuilds_the_face": "It moves atoms of the slab by up to about 1.8 Å."}, "known_errors": ["Against 9 binding energies of H, O and small molecules on Ru, Rh and Ir, derived from measurements, the mean absolute error was 0.33 eV (29% of the mean size) in rev-vdW-DF2, 0.49 (43%) in r²SCAN+rVV10, 0.33 (29%) in optB88-vdW and 0.29 (25%) in RPBE. In rev-vdW-DF2, all of them were too strong. RPBE's error is mostly that of NH₃ and two alkanes, which it binds too weakly or not at all. In rev-vdW-DF2, 7 differences between them of over 0.2 eV (0.61 on average) were 25% off, and 100% had the right sign. So rev-vdW-DF2 missed our pass mark (0.2 eV and 25%, with differences under 50% off and 85% right in sign). Trends between faces are barely tested. No measured case had a halogen, a precursor or a large ligand, or was on Mo or a compound.", "That check is of clean faces. Among spectators only two values were checked, water's binding among O on Ru and CO's barrier to burning among O on Rh (with 0.44 of a layer, against the measured 0.5), and the mean absolute error was 0.18 eV (20% of the mean size) in rev-vdW-DF2, 0.33 (37%) in r²SCAN+rVV10, 0.18 (21%) in optB88-vdW and 0.27 (30%) in RPBE. These are too few for a pass.", "A lower arrangement may exist. A fragment that is no step's reactant has seldom had such a start.", "Of 161 random states and tops on covered faces, a search twice as long from another seed found one lower by over 0.1 eV for 29 (18%), by 1.12 eV at most, and only a higher one for 25. It found one for 1 of the 2 that had none.", "In 14 random cases with no spin in the narrower cells, VASP's r²SCAN+rVV10 gave the saddles' heights over their two ends within 0.008 eV of this program's on average (1.0% of their mean size), and 0.04 eV at worst."], "search": "The learned potential PET-MAD relaxed 56 starts, and then 32 changes to the lowest. The starts brought the free molecule down onto the layer or into a hole in it, or took its poses from the clean face, so a lower form may lie behind a barrier. Some were set aside, as one of the slab's atoms left its site (7 starts); it broke up (3 starts); a spectator rose out of contact with the slab (2 starts). Another learned potential relaxed the lowest again. DFT relaxed 6 of the proposed structures.", "reaction": "Si2H6(g) → Si2H6*", "its_energy_eV": {"covered": {"rev-vdW-DF2": -0.32, "r²SCAN+rVV10": -0.29, "optB88-vdW": -0.43, "RPBE": 0.16, "range": "0.59 eV, 197% of their mean size (0.14 eV without RPBE)", "signs": "differ, but only by RPBE's"}, "clean": {"rev-vdW-DF2": -0.58, "r²SCAN+rVV10": -0.6, "optB88-vdW": -0.52, "RPBE": 0.21}}, "rise_from_the_clean_face_eV": {"rev-vdW-DF2": 0.26, "r²SCAN+rVV10": 0.31, "optB88-vdW": 0.08, "RPBE": -0.05, "range": "0.36 eV, 206% of their mean size (0.23 eV without RPBE)", "signs": "differ, but only by RPBE's"}, "in_rev-vdW-DF2": {"bonded": "it lies clear of the slab", "bonded_on_the_clean_face": "Si to 1 Si and 1 Ti; H to 1 Si and 1 Ti", "bonds_to_the_slab_Å": "none, and the nearest contact is 4.40 Å", "own_bonds_Å": {"Si1–H2": 1.49, "Si1–H3": 1.49, "Si1–H4": 1.49, "Si1–Si5": 2.35, "Si5–H6": 1.49, "Si5–H7": 1.5, "Si5–H8": 1.49}, "bader_charge_e": 0.0, "bader_charges_e": {"Si1": 1.93, "H2": -0.64, "H3": -0.65, "H4": -0.65, "Si5": 1.95, "H6": -0.64, "H7": -0.65, "H8": -0.65}, "work_function_eV": {"the_layer_alone": 5.2, "with_it": 5.17}, "wavenumbers_cm-1": "27 37 46 55 67 85 157 358 362 418 607 608 809 886 906 910 922 925 2141 2148 2153 2156 2163 2167", "to_the_nearest_spectators_Å": ["H4–Br(l) 3.02", "H6–Br(l) 3.06", "H4–Br(l) 3.22"], "structure_Å": "Si1 0.00 0.00 4.20; H2 -1.30 0.73 4.25; H3 -0.02 -1.10 5.22; H4 0.14 -0.63 2.85; Si5 1.81 1.44 4.60; H6 1.79 2.59 3.65; H7 3.09 0.70 4.43; H8 1.75 1.97 6.00; Br(l) 0.01 0.52 0.06; Br(l) 1.65 3.55 0.75; Br(l) 1.13 -3.10 1.04"}, "notes": ["Si2H6* is bound differently on the clean face (Si to 1 Si and 1 Ti; H to 1 Si and 1 Ti), so the two faces' values are of unlike states."], "doubts": ["Some of these results are doubtful; see the notes after them."], "notes_on_the_results": {"doubts": ["Si2H6*, with the layer, moves an atom of the slab by about 1.74 Å, so it doesn't simply lie on the face as that was cut.", "In rev-vdW-DF2 2 of 5 starts of Si2H6* on the clean face didn't stay as they were. The lowest of those became SiH3SiH2* + H*, 0.02 eV below the given state, which may be short-lived.", "The layer itself may not last. In rev-vdW-DF2 a structure of it in which one of the slab's atoms left its site lay 0.65 eV lower, and was set aside."]}, "run_times": ["a search for a fragment's layers with the learned potential PET-MAD (96 atoms): 2,700 s on 16 vCPUs (AMD EPYC).", "anneals by molecular dynamics, and relaxations with a learned potential, and not DFT (84 atoms): 110 s on one shared H100.", "relaxations with a learned potential, and not DFT, 2 runs (84 to 92 atoms): 2 to 3 s each on one shared H100.", "rev-vdW-DF2 relaxation of a slab in our DFT code, 10 runs (84 to 92 atoms): 79 to 536 s each on 16 vCPUs (AMD EPYC, Intel Xeon).", "rev-vdW-DF2 single point on a slab in our DFT code, with a search for lower electronic states, 4 runs (84 to 92 atoms): 42 to 533 s each on 16 vCPUs (AMD EPYC, Intel Xeon).", "a search for a fragment's poses with the learned potential PET-MAD (80 atoms): 400 s on 16 vCPUs (AMD EPYC).", "a search for a fragment's poses among spectators with the learned potential PET-MAD (92 atoms): 442 s on 16 vCPUs (AMD EPYC).", "r²SCAN+rVV10 single point on a slab in our DFT code, with a search for lower electronic states, 2 runs (84 to 92 atoms): 262 to 465 s each on 16 vCPUs (AMD EPYC, Intel Xeon).", "optB88-vdW single point on a slab in our DFT code, with a search for lower electronic states, 2 runs (84 to 92 atoms): 37 to 57 s each on 16 vCPUs (AMD EPYC, Intel Xeon).", "RPBE single point on a slab in our DFT code, with a search for lower electronic states, 2 runs (84 to 92 atoms): 35 to 100 s each on 16 vCPUs (AMD EPYC, Intel Xeon).", "rev-vdW-DF2 force constants of an adsorbate by finite differences in our DFT code, 2 runs (92 atoms): 334 to 652 s each on 16 vCPUs (AMD EPYC)."]}